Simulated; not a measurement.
{"formula": "Ca6P2NS", "space_group": "P2_1/c", "property": "plasma frequency and Fermi velocity", "method": {"name": "r²SCAN", "program": "The DFT code and BoltzTraP2 26.3.1", "known_error": "In our tests on 28 metals, its plasma frequencies missed the measured ones by 13% in the median and were mostly too high, most of all in the magnets Fe and FeSn, at 1.7 and 2.6 times the measured."}, "notes": ["BoltzTraP2 interpolated the bands from 917 irreducible k-points. The sums over the Fermi surface are at 300 K, without spin–orbit coupling. The plasma frequency is Drude's, unscreened. All electrons are taken to have one mean free path λ, which isn't calculated. Correlations that make electrons heavier are left out.", "These are the figures of the magnetic order that is given, and can change much with that order."], "caution": "Some of these results are doubtful; see the notes after them.", "structure": {"cell": {"a": 6.629, "b": 7.381, "c": 11.658, "beta": 124.38}, "sites": [["Ca", "4e", 0.1069, 0.0479, 0.2323], ["Ca", "4e", 0.232, 0.7093, 0.0645], ["Ca", "4e", 0.3595, 0.1731, 0.0613], ["P", "4e", 0.2861, 0.0909, 0.7491], ["N", "2a", 0, 0, 0], ["S", "2d", 0.5, 0, 0.5]], "relaxed_in": "r²SCAN", "starting_structure": "a calculated one from the Alexandria database"}, "values": {"plasma_frequency_eV": 0.68, "rms_fermi_velocity_1e5_m_per_s": 1.66, "resistivity_times_mean_free_path_1e-16_ohm_m2": 188, "lowest_plasma_frequency_eV": 0.53, "highest_plasma_frequency_eV": 0.86, "resistivity_times_mean_free_path_along_best_axis_1e-16_ohm_m2": 118, "resistivity_times_mean_free_path_along_worst_axis_1e-16_ohm_m2": 287, "spin_polarisation_of_current_percent": 99}, "ground_state": {"method": "r²SCAN", "program": "dft", "energy_above_hull_meV_per_atom": 91, "magnetic_order": "ferromagnetic", "kind_of_order_is_decided_in_this_method": false}, "notes_on_the_results": {"notes": ["The plasma frequency is 0.86 eV at 8° from the normal to the ab plane, 0.61 at 8° from a and 0.53 along b, with a root mean square of 0.68.", "The resistivity times λ is 118 × 10⁻¹⁶ Ω m² at 10° from the normal to the ab plane, 250 at 10° from a and 287 along b, with a harmonic mean of 188.", "The mean plasma frequency is 0.68 eV for the majority spin and 0.05 eV for the minority spin, which add in squares. In these sums the two spins have 0.15 and 0.00 states per eV and atom. With one relaxation time, the current's spin polarisation is 99%, in favour of the majority spin.", "In this method it has few carriers, whose number rests on a slight overlap of the bands, so these figures are only rough.", "The remaining notes are on the crystal's structure and ground state.", "DFT often gives a metal weak moments that the real one lacks, so this one's may not be real.", "The ground state's bands, in r²SCAN, touch or overlap only slightly, and that functional can close a real gap."]}, "run_times": {"this_property": ["r²SCAN single point with band energies, 8 runs (20 atoms, 200 k-points, spin-polarised): from 35 s (bands at 54 k-points) to 3.0 min (bands at 344 k-points) on 16 vCPUs, summing to 10 min.", "BoltzTraP2, band interpolation and Boltzmann transport, 4 runs (20 atoms, 9 bands): from 2 s (54 irreducible k-points) to 5 s (917 irreducible k-points) on 4 vCPUs (AMD EPYC), summing to 11 s.", "Together these used 2.7 vCPU-hours."]}}